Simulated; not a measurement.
{"material": "amorphous Fe₆₀Co₂₈B₆Zr₆", "nominal_atomic_percent": {"B": 6.0, "Co": 28.0, "Fe": 60.0, "Zr": 6.0}, "how_its_cells_were_made": "The learned potential PET-OMat-S 1.0 cooled 4 melts of about 100 atoms (starting temperature 2800 to 3000 K) at 76 to 81 K/ps, with its pressure corrected to DFT's, to 45% of their starting temperature, and then to 300 K in a few ps. VASP, in r²SCAN at one k-point, with collinear spin from a ferromagnetic start, then relaxed each glass's atoms and volume at 0 K. So fast a quench leaves more disorder than a real glass has, and the composition may really crystallise or unmix.", "cell": "Number 1 of 4. One cell's values scatter about the glass's.", "atoms_in_the_cell": {"B": 6, "Co": 28, "Fe": 60, "Zr": 6}, "structure": {"method": "A learned potential's quench, relaxed in r²SCAN by VASP.", "cubic_cell_side_angstrom": 10.624, "positions_angstrom": {"B": [[4.74, 9.04, 10.16], [9.38, 8.15, 7.58], [0.48, 3.65, 4.15], [0.89, 6.56, 9.51], [1.55, 9.78, 9.86], [3.39, 0.14, 6.77]], "Co": [[10.57, 0.13, 3.96], [2.94, 5.74, 9.15], [2.02, 10.37, 5.16], [2.54, 3.52, 9.88], [1.27, 5.43, 0.55], [7.07, 3.53, 6.49], [3.1, 8.63, 6.62], [1.89, 2.61, 1.45], [4.14, 7.13, 10.56], [8.04, 2.71, 2.05], [4.14, 2.45, 0.7], [6.0, 5.4, 5.23], [8.9, 9.08, 4.43], [9.53, 2.31, 7.87], [3.02, 9.37, 0.53], [3.81, 10.12, 8.74], [0.79, 6.79, 2.53], [5.15, 4.41, 10.01], [6.53, 8.33, 0.11], [3.53, 4.78, 1.07], [7.68, 4.38, 0.48], [9.0, 10.23, 8.12], [7.36, 7.27, 4.72], [5.34, 7.82, 5.73], [0.68, 4.63, 8.63], [2.6, 1.98, 6.32], [5.34, 4.8, 7.74], [7.46, 3.74, 8.81]], "Fe": [[1.7, 1.95, 4.15], [4.18, 0.92, 4.91], [9.5, 6.24, 8.63], [2.45, 8.07, 8.98], [6.7, 3.31, 3.95], [7.47, 8.2, 2.26], [8.38, 1.31, 9.88], [2.87, 4.09, 7.49], [5.72, 3.85, 1.77], [9.34, 7.04, 5.92], [6.53, 10.2, 9.15], [3.81, 2.86, 3.16], [0.56, 8.14, 4.52], [2.52, 1.05, 10.2], [0.02, 0.56, 9.51], [6.41, 2.24, 10.58], [10.0, 9.05, 2.26], [7.16, 10.62, 1.24], [2.47, 4.34, 5.06], [8.55, 0.41, 5.86], [7.27, 1.4, 7.73], [7.94, 8.06, 8.95], [0.28, 1.14, 6.31], [4.88, 0.33, 0.31], [0.25, 5.58, 4.67], [9.27, 4.58, 7.04], [9.26, 6.91, 3.39], [5.37, 10.18, 6.77], [0.01, 8.5, 9.1], [1.62, 10.26, 7.78], [7.32, 5.5, 2.81], [4.4, 5.09, 3.49], [9.33, 2.63, 4.91], [10.5, 2.31, 2.7], [7.29, 6.13, 7.11], [3.32, 0.53, 2.39], [1.08, 8.02, 0.53], [10.44, 9.37, 6.35], [9.78, 4.6, 2.57], [5.72, 1.44, 2.53], [5.81, 6.29, 1.23], [4.66, 3.43, 5.66], [7.52, 8.9, 6.67], [3.17, 6.96, 2.03], [0.61, 3.6, 6.29], [1.33, 2.27, 8.33], [9.46, 0.76, 1.31], [3.92, 6.0, 6.27], [4.93, 8.95, 1.84], [1.0, 0.07, 1.18], [1.81, 4.57, 2.78], [8.38, 4.99, 4.87], [8.28, 0.83, 3.43], [8.93, 9.49, 10.61], [6.89, 5.99, 9.6], [3.74, 8.97, 4.31], [2.59, 6.74, 4.37], [6.44, 1.5, 5.45], [5.34, 7.22, 3.45], [1.95, 9.09, 2.77]], "Zr": [[6.28, 9.82, 4.12], [4.6, 1.99, 8.35], [9.18, 6.68, 0.62], [5.18, 7.67, 8.22], [10.21, 3.3, 10.57], [1.24, 6.64, 6.98]]}}, "density": {"method": "The volume that VASP's r²SCAN gave after the learned potential's quench.", "known_error": "Against 31 measured amorphous metals it was 3% high on average, and its root-mean-square error in a change was 9%.", "g_per_cm3": 7.77}}